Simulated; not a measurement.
{"material": "amorphous Si₇₇Y₂₃ oxide", "family": "silicate glasses and oxynitrides", "design": {"base": "Si", "second": "Y", "second_percent": 23, "third": null, "third_percent": 0, "fourth": null, "fourth_percent": 0, "nitrogen": 0}, "nominal_atomic_percent": {"O": 65.34, "Si": 26.69, "Y": 7.97}, "method": "One cell of this glass, which learned potentials quenched from the melt and DFT then relaxed. One cell's values scatter about the glass's. Springs kept the hot anions from pairing. So fast a quench leaves more disorder than a real glass has, and the composition may really crystallise or unmix. VASP then calculated the cells in r²SCAN+rVV10 at one k-point, without spin. A cell counts as relaxed if no force is over 0.15 eV/Å. A learned potential proposes how the ions follow a strain or a field, and directions in which it slides are pinned. That can leave one cell's modulus a fifth too high. The moduli are Voigt's averages, an upper bound. Neighbours are counted within 1.32 times the cation's usual distance to its three nearest anions, and their means are over the cations. The mean bond length averages each kind of bond's median. The formation energy is from the elements' crystals and molecules, whose runs had their own cutoff and k-meshes, with no correction. The electrons' responses are plain r²SCAN's. The spectrum is of independent electrons on a finer mesh, with the empty bands raised by HSE06's shift. Tauc's line is fitted where α is 30,000 to 200,000 per cm, and no gap is given where it ends well below the cells' lowest transitions. The index is at 633 nm, from ε∞ in a finite field, with that spectrum's dispersion.", "check_against_measurements": {"summary": "Against measurements on dense films and bulk glasses of oxides and oxynitrides, this method's mean error, and its root-mean-square error in a change, were: density 1% low and 5% (45 cases); Young's modulus 18% low and 21% (29 cases); index 1% high and 3% (34 cases); dielectric constant κ 3% low and 37% (76 cases); Tauc gap 13% low and 23% (31 cases, and 1 with no value). Over amorphous materials of all sorts, they were 1% high and 2% for 50 bond lengths, and 1% high and 13% for 53 coordination numbers. No formation energy or thermal conductivity was compared.", "properties": {"density": {"bar": "met", "least_change_taken_as_resolved": "12%"}, "Young's modulus": {"bar": "missed, with an error in a change of 21% (23% among films), against a bar of 11% and 64% for predicting no change", "least_change_taken_as_resolved": "26%"}, "refractive index": {"bar": "missed, with an error in a change of 4.1% among films, against a bar of 3.5% and 19% for predicting no change", "least_change_taken_as_resolved": "7%"}, "dielectric constant κ": {"bar": "missed, with an error in a change of 37% (45% among films), against a bar of 15% and 90% for predicting no change", "least_change_taken_as_resolved": "45%"}, "Tauc gap": {"bar": "missed, with an error in a change of 23%, against a bar of 9% and 39% for predicting no change", "least_change_taken_as_resolved": "26%"}, "mean bond length": {"bar": "missed, with an error in a change of 2.7% among films, against a bar of 2% and 22% for predicting no change", "least_change_taken_as_resolved": "4%"}, "mean coordination number": {"bar": "missed, with an error in a change of 13% (15% among films), against a bar of 10% and 69% for predicting no change", "least_change_taken_as_resolved": "17%"}}}, "atoms_in_the_cell": {"O": 64, "Si": 26, "Y": 8}, "density_g_per_cm3": 2.777, "youngs_modulus_gpa": 61.13, "mean_coordination": 4.5, "mean_bond_length_angstrom": 1.83, "formation_energy_ev_per_atom": -3.142, "bulk_modulus_gpa": 40.183, "shear_modulus_gpa": 24.521, "failures": [], "structure_from_the_learned_potential": {"cubic_cell_side_angstrom": 11.429, "positions_angstrom": {"O": [[10.849, 8.944, 2.739], [3.213, 9.322, 0.6], [9.586, 1.692, 8.253], [8.304, 8.136, 3.99], [0.25, 11.217, 4.948], [5.797, 4.948, 7.538], [5.819, 7.121, 3.258], [10.71, 5.421, 6.436], [4.62, 3.531, 9.411], [10.705, 2.334, 3.255], [8.918, 11.09, 6.658], [8.383, 2.263, 2.599], [9.562, 4.621, 3.239], [7.178, 8.923, 1.734], [9.917, 7.839, 7.585], [7.271, 1.722, 7.098], [4.222, 9.152, 7.451], [1.931, 9.225, 9.58], [10.065, 9.435, 0.177], [7.888, 10.659, 11.208], [8.448, 8.489, 9.721], [8.184, 3.941, 8.136], [11.424, 11.368, 7.473], [2.844, 7.18, 10.654], [3.476, 5.939, 4.198], [7.132, 0.233, 2.017], [0.886, 8.192, 0.51], [4.102, 10.715, 5.306], [2.245, 2.387, 8.575], [1.723, 5.303, 0.704], [11.295, 2.238, 6.175], [7.475, 1.938, 9.763], [0.514, 3.938, 9.608], [1.051, 6.923, 7.404], [3.685, 8.511, 3.85], [6.654, 4.963, 10.065], [0.892, 1.298, 10.52], [2.461, 3.948, 2.768], [3.6, 6.854, 1.776], [9.207, 3.603, 0.7], [3.995, 10.831, 2.644], [9.944, 6.254, 9.67], [5.451, 10.56, 0.453], [0.863, 10.937, 1.046], [1.782, 4.205, 5.387], [2.372, 3.149, 11.321], [3.229, 5.356, 8.013], [4.15, 0.419, 7.731], [9.662, 10.717, 9.288], [2.162, 1.087, 6.31], [7.428, 0.702, 4.689], [10.25, 6.946, 1.228], [6.044, 9.629, 3.926], [9.401, 11.235, 3.267], [10.934, 7.83, 5.286], [5.762, 3.165, 0.431], [4.372, 5.285, 11.341], [3.228, 0.474, 0.27], [1.487, 1.845, 1.715], [7.735, 6.534, 8.199], [0.711, 5.693, 3.71], [0.001, 3.824, 1.474], [4.033, 2.992, 6.945], [6.296, 10.725, 6.702]], "Si": [[4.436, 9.945, 3.94], [4.663, 10.554, 6.848], [7.102, 5.095, 8.504], [9.843, 3.343, 2.223], [3.191, 1.674, 7.407], [6.92, 10.352, 1.039], [9.039, 7.252, 8.841], [0.573, 0.8, 6.195], [8.095, 2.343, 8.376], [9.041, 9.794, 10.44], [3.946, 10.673, 1.014], [9.915, 0.148, 7.973], [6.877, 8.381, 3.272], [3.113, 6.089, 0.44], [2.155, 4.993, 4.0], [7.419, 0.359, 6.278], [1.505, 2.717, 10.011], [1.636, 0.772, 0.455], [1.646, 3.589, 1.381], [5.351, 4.179, 10.721], [2.129, 8.661, 11.045], [10.877, 8.471, 1.175], [4.408, 4.229, 7.955], [8.129, 0.787, 3.225], [4.166, 7.072, 3.262], [11.014, 7.016, 6.686]], "Y": [[9.905, 9.675, 4.798], [10.23, 6.718, 3.399], [7.536, 2.146, 0.413], [0.117, 0.38, 2.85], [1.205, 4.604, 7.516], [10.786, 5.195, 11.275], [2.886, 7.747, 8.32], [11.007, 3.857, 4.84]]}}, "structure_relaxed_by_dft": {"cubic_cell_side_angstrom": 11.381, "positions_angstrom": {"O": [[10.841, 8.911, 2.742], [3.125, 9.267, 0.656], [9.592, 1.716, 8.268], [8.272, 8.088, 3.989], [0.247, 11.129, 4.941], [5.805, 4.907, 7.486], [5.783, 7.085, 3.248], [10.657, 5.417, 6.392], [4.591, 3.523, 9.363], [10.672, 2.274, 3.222], [8.918, 11.063, 6.671], [8.354, 2.228, 2.574], [9.517, 4.573, 3.217], [7.168, 8.868, 1.717], [9.862, 7.853, 7.535], [7.307, 1.783, 7.034], [4.236, 9.109, 7.404], [1.948, 9.201, 9.525], [9.958, 9.408, 0.233], [7.833, 10.681, 11.169], [8.375, 8.51, 9.675], [8.217, 3.978, 8.127], [0.047, 11.319, 7.481], [2.839, 7.149, 10.613], [3.457, 5.904, 4.212], [7.052, 0.211, 2.038], [0.812, 8.111, 0.428], [4.12, 10.715, 5.291], [2.224, 2.394, 8.51], [1.708, 5.268, 0.694], [11.218, 2.192, 6.145], [7.41, 1.958, 9.688], [0.505, 3.949, 9.556], [1.042, 6.912, 7.392], [3.658, 8.493, 3.852], [6.621, 4.957, 10.025], [0.852, 1.306, 10.446], [2.471, 3.913, 2.75], [3.553, 6.83, 1.791], [9.172, 3.546, 0.661], [3.964, 10.808, 2.634], [9.905, 6.294, 9.637], [5.398, 10.45, 0.443], [0.833, 10.865, 0.99], [1.767, 4.142, 5.375], [2.368, 3.128, 11.253], [3.225, 5.346, 7.956], [4.135, 0.427, 7.725], [9.669, 10.705, 9.299], [2.169, 1.083, 6.249], [7.425, 0.678, 4.684], [10.159, 6.912, 1.256], [6.028, 9.594, 3.9], [9.357, 11.151, 3.226], [10.916, 7.816, 5.255], [5.747, 3.111, 0.421], [4.364, 5.248, 11.327], [3.2, 0.45, 0.221], [1.482, 1.814, 1.682], [7.682, 6.554, 8.167], [0.707, 5.633, 3.694], [11.379, 3.795, 1.462], [4.032, 2.983, 6.884], [6.302, 10.707, 6.723]], "Si": [[4.423, 9.925, 3.929], [4.668, 10.529, 6.835], [7.09, 5.098, 8.47], [9.805, 3.3, 2.193], [3.183, 1.676, 7.356], [6.868, 10.298, 1.039], [8.985, 7.278, 8.802], [0.585, 0.774, 6.171], [8.101, 2.377, 8.339], [8.985, 9.793, 10.418], [3.899, 10.614, 1.008], [9.922, 0.172, 7.978], [6.852, 8.332, 3.256], [3.101, 6.06, 0.447], [2.149, 4.938, 3.994], [7.423, 0.38, 6.279], [1.49, 2.719, 9.947], [1.61, 0.754, 0.411], [1.641, 3.558, 1.368], [5.333, 4.147, 10.68], [2.093, 8.619, 10.99], [10.805, 8.43, 1.184], [4.402, 4.215, 7.901], [8.089, 0.76, 3.209], [4.132, 7.045, 3.272], [10.967, 7.009, 6.658]], "Y": [[9.838, 9.628, 4.805], [10.18, 6.672, 3.415], [7.512, 2.078, 0.385], [0.133, 0.316, 2.835], [1.191, 4.599, 7.479], [10.733, 5.196, 11.227], [2.899, 7.717, 8.274], [10.932, 3.8, 4.815]]}}, "run_times": ["melt and quench on the learned potential PET-MAD-S 1.6 (with VASP's single points, to correct its pressure), 6 runs (98 to 101 atoms): 4,347 to 7,989 s each on 4 vCPUs (AMD EPYC, Intel Xeon).", "r²SCAN+rVV10 relaxation in VASP, 6 runs (98 to 101 atoms): 223 to 886 s each on 16 vCPUs (AMD EPYC, Intel Xeon).", "r²SCAN response to a field in VASP, 4 runs (101 atoms): 926 to 1,948 s each on 16 vCPUs (AMD EPYC, Intel Xeon).", "r²SCAN+rVV10 force constants in VASP, 4 runs (101 atoms): 650 to 3,383 s each on 16 vCPUs (AMD EPYC).", "r²SCAN+rVV10 elastic constants in VASP, 6 runs (98 to 101 atoms): 940 to 1,371 s each on 16 vCPUs (AMD EPYC).", "HSE06 levels in VASP, 4 runs (101 atoms): 181 to 242 s each on 16 vCPUs (AMD EPYC).", "r²SCAN optical spectrum in VASP, 4 runs (101 atoms): 385 to 689 s each on 16 vCPUs (AMD EPYC, Intel Xeon)."]}